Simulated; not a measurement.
{"material": "amorphous Hf₀.₈Ti₀.₂O₁.₄₅N₀.₃₆ on 3C-SiC", "family": "amorphous insulators on silicon, germanium and other cubic channels", "design": {"channel": "3C-SiC", "host": "Hf", "guest": "Ti", "share": 0.2, "nitrogen": 0.2}, "what": "one periodic stack of amorphous Hf₀.₈Ti₀.₂O₁.₄₅N₀.₃₆ and 3C-SiC(001), with two interfaces", "formula": "Hf24Ti6C60N14O59Si70", "method": "A stack is periodic, with two abrupt interfaces on 3C-SiC(001), and has no native oxide, interlayer, hydrogen or fixed charge. Both of the channel's faces end in Si. The insulator has just enough extra anions to take the electrons of the faces' cut bonds. The insulator was melted and quenched between the faces by the learned potential PET-MAD, with every mass set to 25 u, under restraints that keep the channel whole, its back bonds free of anions, the anions apart and the film unpolarised. Then r²SCAN relaxed it for up to about eight steps at one k-point, with the channel's inner planes held, and lined up the two sides by the potentials at their atoms. The insulator's edges are medians over 6 cells of the glass alone, which PET-MAD quenched and r²SCAN relaxed. They are from PBE0 with 1/ε∞ of exact exchange, in one snapshot of PET-MAD's zero-point and 300 K vibrations. The channel's edges are HSE06's at r²SCAN's lattice, with the valence edge raised as spin–orbit coupling raises r²SCAN's. The code is our DFT code, but for the channel's lattice and spin–orbit shift and the glass's ε∞, which are VASP's.", "check_against_measurements": {"summary": "This method failed its check, against internal photoemission from one group on 12 channels and photoemission from seven groups on silicon. Between channels, a change in the insulator's conduction edge over the channel's valence edge was 0.68 eV off (root mean square), where 0.5 was allowed and predicting no change gives 0.70. A change of insulator was 0.69 eV off for electrons, against 0.64, and 0.87 for holes, against 0.92. Without silica, both were about twice as far off as predicting no change. Against internal photoemission, the conduction edges of insulators other than silica lay 0.5 eV too low on silicon, on average, and 0.5 eV too high on germanium. Barriers for holes were 0.7 eV too high on average, and Al₂O₃'s and HfO₂'s on silicon 0.9 to 2.3 eV too high. Nine of the alloy channels weren't compared, SiGe among them. The channel's gap, which the barrier for electrons subtracts, is unchecked, as are the density, the permittivity and the bonds.", "properties": {}}, "caveats": ["The potential feels no long-range field, and it sets where the ions near the interface end up, and so the interface's dipole. Melting eight pairs again in r²SCAN moved their mean barriers by up to 0.7 eV, and the standard errors leave that out.", "A stack has a gap if r²SCAN gives it over 0.3 eV at its one k-point. The others are averaged in, and the mean is unsound if they are the majority.", "By our own rule, a cell is partly crystallised if its cations' strongest Bragg peak is over half a perfect crystal's. Glassy ones have 0.15 to 0.4 of it, and some lie between.", "The hybrid's gaps of these glasses can miss those of real films by about 2 eV either way. Silica's is 9.9 eV against a measured 8.9 (Afanas'ev and Stesmans, 2000)."], "this_stack": {"electron_barrier_ev": 1.854, "hole_barrier_ev": 0.395, "r2scan_gap_at_one_k_point_ev": 2.302}, "mean_of_all_stacks": {"electron_barrier_ev": 1.629, "hole_barrier_ev": 0.621, "percent_with_a_gap": 100.0}, "partly_crystallised": false, "strongest_bragg_peak_of_the_cations": 0.425, "mean_atom_of_the_channel_faces": {"bonds_to_insulator_anions": 2.0, "bonds_to_insulator_cations": 0.0, "bonds_along_the_face": 0.0, "share_with_under_four_bonds": 0.0}, "largest_force_left_ev_angstrom": 0.123, "quench_ps": 13.8, "structure_from_learned_potential": {"lattice_angstrom": [[8.708, 4.354, 0.0], [-4.354, 8.708, 0.0], [0.0, 0.0, 29.497]], "sites_fractional": [["Si", 0.9851, 0.9978, 0.4436], ["Si", 0.2975, 0.0988, 0.4401], ["Si", 0.1698, 0.3804, 0.4478], ["Si", 0.5286, 0.5152, 0.4442], ["Si", 0.4002, 0.7984, 0.442], ["Si", 0.6944, 0.8986, 0.4423], ["Si", 0.5881, 0.1985, 0.4417], ["Si", 0.8737, 0.2919, 0.4421], ["Si", 0.814, 0.6048, 0.4407], ["Si", 0.1042, 0.7003, 0.4429], ["C", 0.2419, 0.2495, 0.4068], ["C", 0.3462, 0.9482, 0.406], ["C", 0.4555, 0.6517, 0.4058], ["C", 0.5476, 0.3543, 0.4073], ["C", 0.643, 0.0486, 0.4054], ["C", 0.7529, 0.7527, 0.4056], ["C", 0.8484, 0.448, 0.4055], ["C", 0.9415, 0.1467, 0.406], ["C", 0.0489, 0.8511, 0.4075], ["C", 0.1523, 0.5426, 0.4102], ["Si", 0.0941, 0.1982, 0.3689], ["Si", 0.1976, 0.8997, 0.3689], ["Si", 0.3028, 0.5963, 0.3706], ["Si", 0.3969, 0.3031, 0.37], ["Si", 0.497, 0.9989, 0.3684], ["Si", 0.6023, 0.7015, 0.3684], ["Si", 0.6979, 0.4001, 0.3686], ["Si", 0.7943, 0.0975, 0.3686], ["Si", 0.9005, 0.8015, 0.3687], ["Si", 0.0006, 0.4974, 0.3695], ["C", 0.15, 0.05, 0.3321], ["C", 0.45, 0.15, 0.3321], ["C", 0.35, 0.45, 0.3321], ["C", 0.65, 0.55, 0.3321], ["C", 0.55, 0.85, 0.3321], ["C", 0.85, 0.95, 0.3321], ["C", 0.75, 0.25, 0.3321], ["C", 0.05, 0.35, 0.3321], ["C", 0.95, 0.65, 0.3321], ["C", 0.25, 0.75, 0.3321], ["Si", 0.0, 0.0, 0.2952], ["Si", 0.3, 0.1, 0.2952], ["Si", 0.2, 0.4, 0.2952], ["Si", 0.5, 0.5, 0.2952], ["Si", 0.4, 0.8, 0.2952], ["Si", 0.7, 0.9, 0.2952], ["Si", 0.6, 0.2, 0.2952], ["Si", 0.9, 0.3, 0.2952], ["Si", 0.8, 0.6, 0.2952], ["Si", 0.1, 0.7, 0.2952], ["C", 0.25, 0.25, 0.2583], ["C", 0.35, 0.95, 0.2583], ["C", 0.45, 0.65, 0.2583], ["C", 0.55, 0.35, 0.2583], ["C", 0.65, 0.05, 0.2583], ["C", 0.75, 0.75, 0.2583], ["C", 0.85, 0.45, 0.2583], ["C", 0.95, 0.15, 0.2583], ["C", 0.05, 0.85, 0.2583], ["C", 0.15, 0.55, 0.2583], ["Si", 0.1, 0.2, 0.2214], ["Si", 0.2, 0.9, 0.2214], ["Si", 0.3, 0.6, 0.2214], ["Si", 0.4, 0.3, 0.2214], ["Si", 0.5, 1.0, 0.2214], ["Si", 0.6, 0.7, 0.2214], ["Si", 0.7, 0.4, 0.2214], ["Si", 0.8, 0.1, 0.2214], ["Si", 0.9, 0.8, 0.2214], ["Si", 1.0, 0.5, 0.2214], ["C", 0.15, 0.05, 0.1845], ["C", 0.45, 0.15, 0.1845], ["C", 0.35, 0.45, 0.1845], ["C", 0.65, 0.55, 0.1845], ["C", 0.55, 0.85, 0.1845], ["C", 0.85, 0.95, 0.1845], ["C", 0.75, 0.25, 0.1845], ["C", 0.05, 0.35, 0.1845], ["C", 0.95, 0.65, 0.1845], ["C", 0.25, 0.75, 0.1845], ["Si", 0.0, 0.0, 0.1476], ["Si", 0.3, 0.1, 0.1476], ["Si", 0.2, 0.4, 0.1476], ["Si", 0.5, 0.5, 0.1476], ["Si", 0.4, 0.8, 0.1476], ["Si", 0.7, 0.9, 0.1476], ["Si", 0.6, 0.2, 0.1476], ["Si", 0.9, 0.3, 0.1476], ["Si", 0.8, 0.6, 0.1476], ["Si", 0.1, 0.7, 0.1476], ["C", 0.25, 0.25, 0.1107], ["C", 0.35, 0.95, 0.1107], ["C", 0.45, 0.65, 0.1107], ["C", 0.55, 0.35, 0.1107], ["C", 0.65, 0.05, 0.1107], ["C", 0.75, 0.75, 0.1107], ["C", 0.85, 0.45, 0.1107], ["C", 0.95, 0.15, 0.1107], ["C", 0.05, 0.85, 0.1107], ["C", 0.15, 0.55, 0.1107], ["Si", 0.0997, 0.1989, 0.0737], ["Si", 0.1985, 0.9021, 0.0735], ["Si", 0.297, 0.6048, 0.0737], ["Si", 0.3981, 0.3053, 0.0741], ["Si", 0.5021, 0.0058, 0.0728], ["Si", 0.6004, 0.7027, 0.0744], ["Si", 0.6981, 0.3985, 0.0742], ["Si", 0.7964, 0.0988, 0.0729], ["Si", 0.9016, 0.7978, 0.0746], ["Si", 0.0021, 0.4975, 0.0746], ["C", 0.1473, 0.0501, 0.0359], ["C", 0.4476, 0.1587, 0.0367], ["C", 0.347, 0.4585, 0.0365], ["C", 0.6487, 0.5514, 0.0388], ["C", 0.5541, 0.8552, 0.035], ["C", 0.8505, 0.9463, 0.0374], ["C", 0.743, 0.2486, 0.0346], ["C", 0.0497, 0.349, 0.0365], ["C", 0.9542, 0.6454, 0.0379], ["C", 0.2469, 0.7544, 0.0355], ["Si", 0.9972, 0.9969, 0.9992], ["Si", 0.2987, 0.1049, 0.0011], ["Si", 0.2, 0.4001, 0.0009], ["Si", 0.4956, 0.5218, 0.0009], ["Si", 0.3982, 0.8107, 0.0004], ["Si", 0.7161, 0.8733, 0.0001], ["Si", 0.5813, 0.2303, 0.9969], ["Si", 0.899, 0.2938, 0.001], ["Si", 0.8057, 0.5802, 0.0049], ["Si", 0.0938, 0.7082, 0.9987], ["O", 0.1504, 0.5514, 0.9706], ["Hf", 0.1341, 0.5928, 0.636], ["N", 0.6434, 0.0459, 0.5695], ["N", 0.8356, 0.9212, 0.8641], ["N", 0.7308, 0.238, 0.4746], ["O", 0.853, 0.4421, 0.9759], ["Hf", 0.9925, 0.2521, 0.7218], ["Hf", 0.2153, 0.2386, 0.6303], ["N", 0.2488, 0.9144, 0.6889], ["O", 0.7213, 0.7453, 0.789], ["O", 0.6766, 0.5593, 0.4685], ["O", 0.2762, 0.7688, 0.8876], ["N", 0.1727, 0.0496, 0.8354], ["N", 0.5695, 0.3854, 0.7834], ["O", 0.3401, 0.6068, 0.6671], ["O", 0.1183, 0.8121, 0.6246], ["O", 0.1852, 0.5664, 0.8271], ["Ti", 0.8304, 0.6756, 0.8329], ["N", 0.3026, 0.5512, 0.7528], ["Hf", 0.5269, 0.6535, 0.6372], ["O", 0.2514, 0.7521, 0.4683], ["Hf", 0.6088, 0.8927, 0.8151], ["O", 0.9977, 0.0426, 0.7455], ["O", 0.5757, 0.1344, 0.9531], ["O", 0.3486, 0.9582, 0.9755], ["O", 0.1125, 0.3674, 0.8837], ["O", 0.3903, 0.5282, 0.8844], ["Hf", 0.0279, 0.9416, 0.6801], ["N", 0.4493, 0.9849, 0.7818], ["O", 0.7419, 0.9416, 0.95], ["O", 0.5428, 0.3821, 0.9747], ["O", 0.5337, 0.3424, 0.6733], ["Hf", 0.7718, 0.3058, 0.8245], ["O", 0.9462, 0.1478, 0.9749], ["N", 0.1722, 0.3945, 0.6756], ["O", 0.0692, 0.3101, 0.5856], ["O", 0.9314, 0.1437, 0.5409], ["Hf", 0.8419, 0.6542, 0.6818], ["O", 0.7132, 0.7326, 0.6245], ["O", 0.7, 0.6961, 0.8859], ["O", 0.9381, 0.5621, 0.6328], ["Hf", 0.6937, 0.3887, 0.7189], ["Hf", 0.3533, 0.4122, 0.7059], ["O", 0.5153, 0.5403, 0.585], ["Ti", 0.127, 0.2584, 0.835], ["Hf", 0.9896, 0.9804, 0.8117], ["O", 0.8419, 0.856, 0.6904], ["Hf", 0.3029, 0.8855, 0.8281], ["O", 0.6493, 0.5763, 0.6918], ["O", 0.2133, 0.5696, 0.5756], ["N", 0.4558, 0.67, 0.9691], ["O", 0.5461, 0.8489, 0.4681], ["Hf", 0.4608, 0.1996, 0.7944], ["O", 0.3728, 0.2082, 0.7324], ["O", 0.3668, 0.0983, 0.6445], ["Hf", 0.0751, 0.5784, 0.767], ["O", 0.4702, 0.7179, 0.8243], ["O", 0.25, 0.2539, 0.9753], ["O", 0.5198, 0.9218, 0.8777], ["O", 0.9577, 0.6505, 0.4686], ["O", 0.8395, 0.3027, 0.6756], ["O", 0.4402, 0.1471, 0.4674], ["O", 0.7478, 0.262, 0.8899], ["O", 0.1445, 0.059, 0.4713], ["N", 0.3699, 0.286, 0.5806], ["O", 0.9778, 0.6698, 0.8928], ["O", 0.7201, 0.297, 0.5945], ["O", 0.8857, 0.5125, 0.7327], ["Hf", 0.6804, 0.0765, 0.8985], ["N", 0.0261, 0.8466, 0.9671], ["O", 0.6383, 0.1168, 0.8275], ["O", 0.4785, 0.8017, 0.7125], ["O", 0.6067, 0.0575, 0.6683], ["O", 0.2, 0.053, 0.5766], ["Ti", 0.303, 0.7408, 0.7194], ["O", 0.439, 0.8336, 0.6152], ["Hf", 0.5432, 0.2128, 0.6122], ["Ti", 0.8653, 0.8061, 0.9157], ["O", 0.7624, 0.7185, 0.976], ["O", 0.983, 0.7494, 0.802], ["O", 0.426, 0.5099, 0.4853], ["O", 0.2217, 0.7992, 0.7753], ["O", 0.8913, 0.0133, 0.6218], ["Hf", 0.4849, 0.7081, 0.8984], ["O", 0.9424, 0.1813, 0.8291], ["O", 0.0151, 0.3321, 0.4705], ["O", 0.8557, 0.4941, 0.8252], ["N", 0.8348, 0.956, 0.4753], ["Hf", 0.3633, 0.4683, 0.548], ["O", 0.8048, 0.2512, 0.7574], ["N", 0.0608, 0.1435, 0.6654], ["O", 0.0875, 0.3516, 0.7764], ["Hf", 0.4327, 0.0098, 0.7065], ["Ti", 0.2757, 0.9218, 0.6201], ["Hf", 0.1689, 0.5729, 0.8922], ["O", 0.3244, 0.308, 0.8269], ["Hf", 0.7075, 0.935, 0.6256], ["O", 0.0803, 0.6852, 0.705], ["Ti", 0.7621, 0.0935, 0.5218], ["Hf", 0.3999, 0.515, 0.8129], ["O", 0.2379, 0.3451, 0.4981], ["Hf", 0.1323, 0.1909, 0.533], ["Hf", 0.8976, 0.2219, 0.6144]]}, "structure_after_r2scan": {"lattice_angstrom": [[8.708, 4.354, 0.0], [-4.354, 8.708, 0.0], [0.0, 0.0, 29.497]], "sites_fractional": [["Si", 0.9871, 0.9968, 0.4428], ["Si", 0.301, 0.0981, 0.4393], ["Si", 0.1745, 0.379, 0.4485], ["Si", 0.5293, 0.5151, 0.4435], ["Si", 0.4016, 0.798, 0.4414], ["Si", 0.6966, 0.8982, 0.4421], ["Si", 0.5921, 0.1987, 0.4418], ["Si", 0.8773, 0.292, 0.4421], ["Si", 0.8149, 0.6044, 0.4403], ["Si", 0.1054, 0.6995, 0.4424], ["C", 0.2444, 0.2493, 0.4066], ["C", 0.3481, 0.9477, 0.4054], ["C", 0.4563, 0.6513, 0.4053], ["C", 0.5492, 0.3542, 0.4072], ["C", 0.6448, 0.0486, 0.4053], ["C", 0.7539, 0.7521, 0.4052], ["C", 0.8498, 0.4478, 0.4054], ["C", 0.9445, 0.1467, 0.4058], ["C", 0.0504, 0.8504, 0.4069], ["C", 0.1542, 0.5415, 0.4102], ["Si", 0.0957, 0.1987, 0.369], ["Si", 0.1986, 0.8997, 0.3689], ["Si", 0.3032, 0.5963, 0.3707], ["Si", 0.3982, 0.303, 0.3701], ["Si", 0.4988, 0.9993, 0.3685], ["Si", 0.6029, 0.7016, 0.3684], ["Si", 0.6991, 0.4004, 0.3688], ["Si", 0.7959, 0.0978, 0.3688], ["Si", 0.9011, 0.8014, 0.3688], ["Si", 0.0019, 0.4969, 0.3699], ["C", 0.15, 0.05, 0.3321], ["C", 0.45, 0.15, 0.3321], ["C", 0.35, 0.45, 0.3321], ["C", 0.65, 0.55, 0.3321], ["C", 0.55, 0.85, 0.3321], ["C", 0.85, 0.95, 0.3321], ["C", 0.75, 0.25, 0.3321], ["C", 0.05, 0.35, 0.3321], ["C", 0.95, 0.65, 0.3321], ["C", 0.25, 0.75, 0.3321], ["Si", 0.0, 0.0, 0.2952], ["Si", 0.3, 0.1, 0.2952], ["Si", 0.2, 0.4, 0.2952], ["Si", 0.5, 0.5, 0.2952], ["Si", 0.4, 0.8, 0.2952], ["Si", 0.7, 0.9, 0.2952], ["Si", 0.6, 0.2, 0.2952], ["Si", 0.9, 0.3, 0.2952], ["Si", 0.8, 0.6, 0.2952], ["Si", 0.1, 0.7, 0.2952], ["C", 0.25, 0.25, 0.2583], ["C", 0.35, 0.95, 0.2583], ["C", 0.45, 0.65, 0.2583], ["C", 0.55, 0.35, 0.2583], ["C", 0.65, 0.05, 0.2583], ["C", 0.75, 0.75, 0.2583], ["C", 0.85, 0.45, 0.2583], ["C", 0.95, 0.15, 0.2583], ["C", 0.05, 0.85, 0.2583], ["C", 0.15, 0.55, 0.2583], ["Si", 0.1, 0.2, 0.2214], ["Si", 0.2, 0.9, 0.2214], ["Si", 0.3, 0.6, 0.2214], ["Si", 0.4, 0.3, 0.2214], ["Si", 0.5, 1.0, 0.2214], ["Si", 0.6, 0.7, 0.2214], ["Si", 0.7, 0.4, 0.2214], ["Si", 0.8, 0.1, 0.2214], ["Si", 0.9, 0.8, 0.2214], ["Si", 1.0, 0.5, 0.2214], ["C", 0.15, 0.05, 0.1845], ["C", 0.45, 0.15, 0.1845], ["C", 0.35, 0.45, 0.1845], ["C", 0.65, 0.55, 0.1845], ["C", 0.55, 0.85, 0.1845], ["C", 0.85, 0.95, 0.1845], ["C", 0.75, 0.25, 0.1845], ["C", 0.05, 0.35, 0.1845], ["C", 0.95, 0.65, 0.1845], ["C", 0.25, 0.75, 0.1845], ["Si", 0.0, 0.0, 0.1476], ["Si", 0.3, 0.1, 0.1476], ["Si", 0.2, 0.4, 0.1476], ["Si", 0.5, 0.5, 0.1476], ["Si", 0.4, 0.8, 0.1476], ["Si", 0.7, 0.9, 0.1476], ["Si", 0.6, 0.2, 0.1476], ["Si", 0.9, 0.3, 0.1476], ["Si", 0.8, 0.6, 0.1476], ["Si", 0.1, 0.7, 0.1476], ["C", 0.25, 0.25, 0.1107], ["C", 0.35, 0.95, 0.1107], ["C", 0.45, 0.65, 0.1107], ["C", 0.55, 0.35, 0.1107], ["C", 0.65, 0.05, 0.1107], ["C", 0.75, 0.75, 0.1107], ["C", 0.85, 0.45, 0.1107], ["C", 0.95, 0.15, 0.1107], ["C", 0.05, 0.85, 0.1107], ["C", 0.15, 0.55, 0.1107], ["Si", 0.1001, 0.1986, 0.0735], ["Si", 0.1993, 0.9014, 0.0734], ["Si", 0.2976, 0.6037, 0.0736], ["Si", 0.3988, 0.3041, 0.0738], ["Si", 0.5029, 0.0048, 0.0725], ["Si", 0.6012, 0.7022, 0.0741], ["Si", 0.6984, 0.3981, 0.0741], ["Si", 0.797, 0.0982, 0.0728], ["Si", 0.902, 0.7974, 0.0743], ["Si", 0.0024, 0.4973, 0.0744], ["C", 0.1488, 0.0497, 0.036], ["C", 0.4491, 0.1574, 0.0365], ["C", 0.3477, 0.4572, 0.0367], ["C", 0.6499, 0.5506, 0.0388], ["C", 0.5563, 0.8548, 0.0347], ["C", 0.8515, 0.9459, 0.0373], ["C", 0.7444, 0.2482, 0.0349], ["C", 0.0504, 0.3486, 0.0365], ["C", 0.9548, 0.6447, 0.0377], ["C", 0.2486, 0.7532, 0.0358], ["Si", 0.999, 0.9962, 0.9993], ["Si", 0.3, 0.1038, 0.0012], ["Si", 0.2012, 0.3985, 0.0011], ["Si", 0.4969, 0.5196, 0.0011], ["Si", 0.3998, 0.8093, 0.0003], ["Si", 0.7191, 0.8725, 0.9994], ["Si", 0.584, 0.2285, 0.9969], ["Si", 0.8997, 0.2934, 0.001], ["Si", 0.8064, 0.5795, 0.0047], ["Si", 0.0963, 0.7063, 0.9991], ["O", 0.154, 0.5492, 0.9708], ["Hf", 0.1603, 0.5917, 0.6382], ["N", 0.6641, 0.0397, 0.57], ["N", 0.8538, 0.9224, 0.8644], ["N", 0.7354, 0.2372, 0.4745], ["O", 0.8538, 0.4414, 0.976], ["Hf", 0.0199, 0.2532, 0.7214], ["Hf", 0.2394, 0.2366, 0.6302], ["N", 0.2762, 0.911, 0.6903], ["O", 0.7497, 0.7428, 0.7896], ["O", 0.6773, 0.5592, 0.4676], ["O", 0.2991, 0.7671, 0.8877], ["N", 0.2002, 0.0494, 0.8343], ["N", 0.5954, 0.3805, 0.7845], ["O", 0.3676, 0.6002, 0.6688], ["O", 0.1485, 0.8096, 0.6254], ["O", 0.2093, 0.5643, 0.8281], ["Ti", 0.8591, 0.6711, 0.8337], ["N", 0.3278, 0.5461, 0.754], ["Hf", 0.5523, 0.6496, 0.6383], ["O", 0.2527, 0.7524, 0.4673], ["Hf", 0.6371, 0.8866, 0.8172], ["O", 0.0247, 0.0409, 0.7462], ["O", 0.5865, 0.1338, 0.9527], ["O", 0.35, 0.9574, 0.9757], ["O", 0.1368, 0.3675, 0.8845], ["O", 0.4125, 0.5269, 0.8854], ["Hf", 0.0547, 0.9395, 0.6822], ["N", 0.4786, 0.9796, 0.782], ["O", 0.7511, 0.9391, 0.9493], ["O", 0.5433, 0.3798, 0.9748], ["O", 0.5602, 0.3386, 0.6741], ["Hf", 0.7973, 0.302, 0.8255], ["O", 0.9472, 0.1472, 0.975], ["N", 0.1961, 0.3893, 0.6768], ["O", 0.0906, 0.3008, 0.5858], ["O", 0.9487, 0.1333, 0.5415], ["Hf", 0.8673, 0.6505, 0.6828], ["O", 0.7385, 0.7281, 0.6261], ["O", 0.7202, 0.6952, 0.8846], ["O", 0.9652, 0.5612, 0.6337], ["Hf", 0.7213, 0.3841, 0.72], ["Hf", 0.3784, 0.4081, 0.707], ["O", 0.5361, 0.545, 0.5842], ["Ti", 0.1528, 0.2582, 0.8359], ["Hf", 0.0155, 0.9797, 0.8123], ["O", 0.8692, 0.8516, 0.6914], ["Hf", 0.3305, 0.8856, 0.8291], ["O", 0.6762, 0.5705, 0.6926], ["O", 0.2342, 0.5608, 0.5776], ["N", 0.4576, 0.6679, 0.9695], ["O", 0.5472, 0.8487, 0.4671], ["Hf", 0.4843, 0.195, 0.7956], ["O", 0.4002, 0.2037, 0.7334], ["O", 0.391, 0.0952, 0.6448], ["Hf", 0.1021, 0.5749, 0.7683], ["O", 0.4972, 0.7137, 0.8255], ["O", 0.251, 0.2523, 0.9757], ["O", 0.5368, 0.9204, 0.878], ["O", 0.9585, 0.6508, 0.4675], ["O", 0.8627, 0.2948, 0.6757], ["O", 0.4434, 0.146, 0.4667], ["O", 0.7705, 0.2624, 0.891], ["O", 0.1499, 0.0565, 0.4703], ["N", 0.3976, 0.2845, 0.5817], ["O", 0.9971, 0.672, 0.8922], ["O", 0.7444, 0.2915, 0.5927], ["O", 0.9156, 0.5035, 0.7318], ["Hf", 0.6973, 0.0787, 0.8993], ["N", 0.0311, 0.8455, 0.9679], ["O", 0.662, 0.1162, 0.8286], ["O", 0.5057, 0.7969, 0.7121], ["O", 0.6326, 0.0547, 0.6689], ["O", 0.2268, 0.0497, 0.5757], ["Ti", 0.3299, 0.7384, 0.7208], ["O", 0.4658, 0.8311, 0.6165], ["Hf", 0.5681, 0.2115, 0.6137], ["Ti", 0.8779, 0.8053, 0.9156], ["O", 0.7635, 0.7167, 0.9752], ["O", 0.0091, 0.7489, 0.8023], ["O", 0.4278, 0.5103, 0.4849], ["O", 0.2508, 0.7949, 0.7767], ["O", 0.9142, 0.0079, 0.6227], ["Hf", 0.5038, 0.7065, 0.8997], ["O", 0.9691, 0.1783, 0.8305], ["O", 0.0193, 0.3323, 0.4699], ["O", 0.8848, 0.4909, 0.8241], ["N", 0.8381, 0.9557, 0.4745], ["Hf", 0.3844, 0.4655, 0.5491], ["O", 0.8341, 0.2493, 0.7585], ["N", 0.0876, 0.1386, 0.6656], ["O", 0.1155, 0.3481, 0.7772], ["Hf", 0.4596, 0.0057, 0.7076], ["Ti", 0.3034, 0.9209, 0.6207], ["Hf", 0.1894, 0.5724, 0.8928], ["O", 0.3504, 0.3069, 0.828], ["Hf", 0.731, 0.9302, 0.6266], ["O", 0.1086, 0.6822, 0.7063], ["Ti", 0.7759, 0.0939, 0.5227], ["Hf", 0.4265, 0.512, 0.8142], ["O", 0.2443, 0.3424, 0.4986], ["Hf", 0.1473, 0.1819, 0.5328], ["Hf", 0.9198, 0.2147, 0.6148]]}, "definitions": "The barrier for holes is the channel's valence edge less the insulator's, and that for electrons is the insulator's conduction edge less the channel's. By our own rule, the glass's valence edge passes over one filled level for every 20 anions, which in oxides usually puts it 0.2 to 0.7 eV under the highest, and with nitrogen can put it further. Its conduction edge passes over up to as many empty levels that are spread over fewer than ten atoms.", "run_times": ["r²SCAN and HSE06 on the channel's crystal in our DFT code (8 atoms): 9 s on 16 vCPUs (AMD EPYC).", "melt, quench and vibrations of the glass with PET-MAD, 6 runs (99 atoms): 696 to 803 s each on 4 vCPUs (Intel Xeon).", "r²SCAN relaxation of the glass in our DFT code, 6 runs (99 atoms): 232 to 465 s each on 16 vCPUs (AMD EPYC, Intel Xeon).", "levels of the glass in our DFT code, once with HSE06 and twice with dielectric-dependent PBE0, 6 runs (99 atoms): 440 to 989 s each on 16 vCPUs (AMD EPYC, Intel Xeon).", "melt and quench of the insulator on the channel with PET-MAD, 10 runs (233 atoms): 725 to 1,507 s each on 16 vCPUs (AMD EPYC, Intel Xeon).", "r²SCAN relaxation of the stack in our DFT code, 10 runs (233 atoms): 104 to 353 s each on 16 vCPUs (AMD EPYC, Intel Xeon)."]}